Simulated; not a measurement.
{"material": "I4₁md NbAs(103) on P-3m1 SiTe₂(10-10)", "family": "joints between two conductors", "design": {"substrate": "SiTe2", "film": "NbAs", "fit": 1}, "method": "One abrupt interface between two stoichiometric slabs in vacuum, at 0 K, with the film strained to the substrate. Indices are on the axes of each space group's standard setting. Each crystal was relaxed beforehand in r²SCAN+rVV10 in VASP. The learned potential PET-MAD ranked its faces and endings, and with D3 chose the arrangement, and but for magnetic metals and some other magnets set the film's thinning and inner displacements and each slab's far face, which DFT holds as they are. r²SCAN+rVV10 in our DFT code (PAW, 480 eV, dipole correction) relaxed up to 6 Å on each side of the interface, and the same atoms of each slab alone, for up to three pairs of endings. The values are those of the pair with the highest work of separation less the cost of its two cuts, which is the potential's less what the bare slabs gain in DFT.", "check_against_measurements": {"summary": "The works were compared with published values for 30 pairs. The 6 pairs of solid elements, whose values rest on estimated surface energies, were 0.27 J/m² off (root mean square), but the 24 of a metal on a carbide, nitride or boride, mostly measured as liquid drops and then raised by 28% (the median by which the solid metals' calculated surface energies exceed their liquids' measured surface tensions), were 1.3 J/m² too high on average, and their differences hardly beat predicting none (1.15 against 1.26 J/m²). The work functions of 41 faces, nearly all of elements, were 0.31 eV off, and 0.11 eV too low on average. Works between other compounds, and the distance, are unchecked. About a fifth of the library was added after this comparison: most of its magnets, ordered alloys and semimetals, every crystal of over 24 atoms, and those with Pr, Nd or a noble gas.", "properties": {"work of separation": {"bar": "missed, with an error in a change of 1.18 J/m², against a bar of 0.45 and 1.44 for predicting no change", "least_change_taken_as_resolved": "1.45 J/m²"}, "contact potential": {"bar": "missed, with an error in a change of 0.41 eV, against a bar of 0.30 and 0.82 for predicting no change", "least_change_taken_as_resolved": "0.45 eV"}}}, "warnings": ["Nothing tests how far the two crystals would react in time, or whether this interface could be grown. Other faces, endings or oxygen contents can give very different values."], "caution": "Some of these results are doubtful; see the notes after them.", "substrate": {"formula": "SiTe2", "space_group": "P-3m1", "lattice_lengths_A": [3.786, 3.786, 6.783], "face": "(10-10)", "cells_in_the_ending": 1, "outer_planes_before_relaxing": "Te, Si at 1.1 Å, Te at 2.2 Å", "on_the_relaxed_bare_face": "each element's outermost atom lies at a depth of 0.0 Å for Te and 2.0 Å for Si", "bare_work_function_eV": 4.6}, "film": {"formula": "NbAs", "space_group": "I4_1md", "lattice_lengths_A": [3.454, 3.454, 11.718], "face": "(103)", "cells_in_the_ending": 1, "outer_planes_before_relaxing": "As, NbAs at 0.7 Å, Nb at 1.3 Å, As at 2.6 Å", "on_the_relaxed_bare_face": "each element's outermost atom lies at a depth of 0.0 Å for As and 0.9 Å for Nb", "note": "The lattice lengths are the unstrained crystal's, and the bare levels the strained film's.", "bare_work_function_eV": 4.9}, "fit": "3 cells of NbAs(103) on 3 of SiTe₂(10-10), with [3-1-1] along [1-21-3], in 77.0 Å² and 96 atoms; the film is strained by −1.9% and −3.1% in the plane and +1.9% along its normal", "values": {"work_of_separation_J_per_m2": 0.75, "shortest_distance_across_A": 2.6, "contact_potential_eV": 0.3}, "standard_errors": {}, "definitions": {"work_of_separation_J_per_m2": "The energy to part the interface into two relaxed slabs, with the film still strained.", "shortest_distance_across_A": "The shortest distance between an atom of the substrate and one of the film.", "contact_potential_eV": "The film's work function less the substrate's, on the bare faces that join."}, "search": ["the learned potential PET-MAD, with D3's dispersion, relaxed 32 placings, and has a work of separation of 0.85 J/m² for this one", "SiTe₂ ends, before relaxing and in one cell of its face, in Te, Si at 1.1 Å, Te at 2.2 Å", "NbAs ends, before relaxing and in one cell of its face, in As, NbAs at 0.7 Å, Nb at 1.3 Å, As at 2.6 Å"], "other_endings": [], "bonding": "shortest distance across 2.60 Å (As–Te, the film's atom first); contacts within 1.17 times their covalent radii and 0.7 Å of both atoms' shortest: As–Te 1.3 per nm² at 2.60 Å, Nb–Te 6.5 per nm² at 2.84–3.13 Å", "structure": {"cell_A": [[3.786, 6.783, 0.0], [-7.572, 6.783, 0.0], [0.0, 0.0, 40.32]], "symbols": "Te Si Te Te Si Te Te Si Te Te Si Te Te Si Te Te Si Te Te Si Te Te Si Te Te Si Te Te Si Te Te Si Te Te Si Te Nb Nb As As Nb Nb As As Nb Nb As As Nb Nb As As Nb Nb As As Nb Nb As As Nb Nb As As Nb Nb As As Nb Nb As As Nb Nb As As Nb Nb As As Nb Nb As As Nb Nb As As Nb Nb As As Nb Nb As As", "substrate_atoms": 36, "positions_from_the_learned_potential_A": [[-4.55, 8.11, 7.06], [-2.65, 7.43, 8.59], [-3.34, 5.19, 9.53], [-2.02, 8.55, 10.79], [-3.73, 6.73, 11.82], [-5.68, 5.17, 12.9], [-3.79, 8.39, 13.99], [-1.86, 6.73, 14.91], [-3.71, 5.26, 16.28], [-1.8, 8.24, 18.55], [-3.96, 6.95, 18.14], [-5.27, 5.66, 19.93], [-0.76, 1.32, 7.06], [-6.44, 7.43, 8.59], [-3.34, 11.98, 9.53], [-5.81, 8.55, 10.79], [-3.73, 13.51, 11.82], [1.89, 5.17, 12.9], [0.0, 1.61, 13.99], [-5.66, 6.79, 14.98], [-3.67, 12.11, 16.37], [-5.54, 8.75, 17.36], [0.07, 0.33, 18.31], [1.84, 5.52, 19.71], [-0.76, 8.11, 7.06], [1.13, 7.43, 8.59], [0.44, 5.19, 9.53], [1.76, 8.55, 10.79], [0.06, 6.73, 11.82], [-1.89, 5.17, 12.9], [0.0, 8.39, 13.99], [1.96, 6.77, 15.0], [-0.02, 5.16, 16.25], [-1.94, 1.76, 17.21], [0.25, 6.77, 18.17], [-1.89, 3.82, 19.84], [-5.79, 9.96, 32.94], [-0.45, 0.69, 32.54], [1.77, 5.71, 33.26], [-0.54, 3.13, 31.97], [-4.43, 11.48, 31.03], [1.05, 2.37, 30.05], [3.1, 7.19, 30.07], [1.04, 4.9, 29.42], [-6.67, 6.43, 28.15], [-5.01, 10.83, 27.44], [0.85, 2.13, 27.47], [2.51, 6.54, 26.75], [-0.13, 3.57, 25.52], [-3.52, 12.49, 24.8], [-5.24, 10.6, 24.85], [0.23, 1.41, 24.15], [1.41, 5.26, 22.82], [-0.79, 2.89, 22.29], [-3.68, 12.24, 22.21], [1.63, 2.96, 21.48], [-3.27, 7.7, 32.94], [-5.5, 5.21, 32.54], [-3.27, 10.23, 33.26], [-5.59, 7.65, 31.97], [-1.91, 9.22, 31.03], [-3.99, 6.89, 30.05], [-1.94, 11.72, 30.07], [-4.0, 9.42, 29.42], [-4.14, 4.17, 28.15], [-2.49, 8.57, 27.44], [-4.19, 6.65, 27.47], [-2.54, 11.06, 26.75], [-5.17, 8.11, 25.54], [-1.0, 10.24, 24.79], [-2.71, 8.34, 24.88], [-4.82, 5.96, 24.17], [-3.7, 9.78, 22.93], [-5.75, 7.34, 22.23], [-1.22, 9.98, 22.21], [-3.28, 7.64, 21.63], [-0.75, 5.43, 32.94], [-2.97, 2.95, 32.54], [-0.75, 7.97, 33.26], [-3.06, 5.39, 31.97], [0.62, 6.96, 31.03], [-1.47, 4.63, 30.05], [0.58, 9.46, 30.07], [-1.48, 7.16, 29.42], [-1.62, 1.91, 28.15], [0.03, 6.31, 27.44], [-1.67, 4.39, 27.47], [-0.01, 8.8, 26.75], [-2.64, 5.85, 25.53], [1.53, 7.98, 24.79], [-0.14, 6.05, 24.85], [-2.31, 3.71, 24.15], [-1.12, 7.55, 22.97], [-3.34, 5.14, 22.16], [1.32, 7.79, 22.18], [-0.85, 5.41, 21.6]], "relaxed_positions_A": [[-4.55, 8.11, 7.06], [-2.65, 7.43, 8.59], [-3.34, 5.19, 9.53], [-2.02, 8.55, 10.79], [-3.73, 6.73, 11.82], [-5.68, 5.17, 12.9], [-3.79, 8.39, 13.99], [-1.85, 6.75, 14.93], [-3.7, 5.29, 16.32], [-1.74, 8.29, 18.55], [-3.91, 6.99, 18.2], [-5.25, 5.64, 19.96], [-0.76, 1.32, 7.06], [-6.44, 7.43, 8.59], [-3.34, 11.98, 9.53], [-5.81, 8.55, 10.79], [-3.73, 13.51, 11.82], [1.89, 5.17, 12.9], [0.0, 1.61, 13.99], [-5.66, 6.81, 15.01], [-3.64, 12.14, 16.43], [-5.51, 8.76, 17.39], [0.06, 0.38, 18.38], [1.82, 5.49, 19.74], [-0.76, 8.11, 7.06], [1.13, 7.43, 8.59], [0.44, 5.19, 9.53], [1.76, 8.55, 10.79], [0.06, 6.73, 11.82], [-1.89, 5.17, 12.9], [0.0, 8.39, 13.99], [1.96, 6.77, 15.02], [0.01, 5.17, 16.27], [-1.92, 1.78, 17.2], [0.28, 6.79, 18.17], [-1.89, 3.77, 19.83], [-5.78, 9.96, 32.98], [-0.43, 0.69, 32.57], [1.79, 5.71, 33.29], [-0.52, 3.13, 32.0], [-4.41, 11.48, 31.06], [1.07, 2.36, 30.08], [3.12, 7.19, 30.11], [1.06, 4.89, 29.45], [-6.65, 6.43, 28.19], [-5.0, 10.83, 27.47], [0.87, 2.13, 27.5], [2.53, 6.54, 26.78], [-0.12, 3.56, 25.54], [-3.5, 12.48, 24.83], [-5.23, 10.59, 24.85], [0.22, 1.39, 24.17], [1.39, 5.24, 22.83], [-0.78, 2.85, 22.28], [-3.7, 12.24, 22.22], [1.63, 2.96, 21.48], [-3.25, 7.69, 32.98], [-5.48, 5.21, 32.57], [-3.26, 10.23, 33.29], [-5.57, 7.65, 32.0], [-1.89, 9.22, 31.06], [-3.98, 6.89, 30.08], [-1.93, 11.72, 30.11], [-3.99, 9.42, 29.45], [-4.13, 4.17, 28.19], [-2.47, 8.57, 27.47], [-4.18, 6.65, 27.5], [-2.52, 11.06, 26.78], [-5.17, 8.1, 25.55], [-0.99, 10.24, 24.83], [-2.69, 8.33, 24.89], [-4.8, 5.94, 24.18], [-3.69, 9.77, 22.93], [-5.77, 7.34, 22.24], [-1.21, 9.96, 22.22], [-3.3, 7.62, 21.58], [-0.73, 5.43, 32.98], [-2.96, 2.95, 32.57], [-0.73, 7.97, 33.29], [-3.05, 5.39, 32.0], [0.63, 6.96, 31.06], [-1.45, 4.62, 30.08], [0.6, 9.45, 30.11], [-1.46, 7.15, 29.45], [-1.6, 1.91, 28.19], [0.05, 6.31, 27.47], [-1.65, 4.39, 27.5], [0.01, 8.8, 26.78], [-2.63, 5.84, 25.55], [1.53, 7.98, 24.83], [-0.13, 6.04, 24.85], [-2.31, 3.69, 24.16], [-1.12, 7.52, 22.98], [-3.33, 5.13, 22.16], [1.31, 7.76, 22.2], [-0.86, 5.37, 21.61]], "largest_force_eV_per_A": 0.063}, "notes_on_the_results": {"warnings": ["The joined cell has rearranged, moving an atom of Te in SiTe₂ by 1.4 Å, and another search could end elsewhere.", "The crystals have begun to react or mix, and the values include that. These atoms have lost at least half of their shortest bonds to their own crystal, and are bonded to the other: 1 Te of SiTe₂ (from Si to As).", "Alone, the slab of SiTe₂ has rearranged, moving an atom of Te by 2.3 Å. Its bare levels are that slab's, and the work is measured against it.", "In the joined cell, through much of the slab of SiTe₂, some distances between neighbours have changed by about 0.3 Å beyond any strain, so it may no longer have the structure that is named."]}, "run_times": ["structure search with the learned potential PET-MAD and D3 (96 atoms): 148 s on 16 vCPUs (AMD EPYC).", "r²SCAN+rVV10 relaxation of a slab in our DFT code, 3 runs (36 to 96 atoms): 32 to 188 s each on 16 vCPUs (AMD EPYC, Intel Xeon).", "r²SCAN+rVV10 single point of a slab in our DFT code, 3 runs (36 to 96 atoms): 24 to 134 s each on 16 vCPUs (AMD EPYC, Intel Xeon)."]}